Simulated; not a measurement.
{"material": "amorphous SiO₂/largely crystalline HfO₂ with an oxide layer of 50% Ba and 50% La, at 3.6×10¹⁴ cations/cm²", "family": "thinner and thicker dipole layers between amorphous silica and largely crystalline hafnia", "design": {"dopant": "La", "codopant": "Ba", "share": 50, "cations": 4}, "added_cations_1e14_per_cm2": {"Ba": 1.81, "La": 1.81}, "method": "Learned potentials made this structure. NEP89 quenched the two films, and PET-MAD relaxed them, and then, with every mass set to 25 u, melted the middle of the stack at 5000 K, held it at 3200 K for 4.5 ps, cooled it to 1400 K in 9 ps and then to 100 K, and relaxed it. r²SCAN at 500 eV (PAW, Γ point, dipole correction) then relaxed it for up to 12 steps, towards 0.12 eV/Å. Atoms tagged 0 stayed where the potentials put them, and those tagged 2 moved as one body. The undoped stacks' and crystalline oxides' values were calculated beforehand in the DFT code, with the same PAW files. A threshold shift is the vacuum step of a blank, which is the same stack with a layer of HfO₂, less this stack's. The blank's layer has as many cations as this one. What HSE06 adds to the blank is taken from a blank with eight. No cell was tested for whether bonds still join the silica to the hafnia.", "check_against_measurements": "At this dose the method failed its check. With La, Al and Y, mean shifts from the blank were 0.165 V off, where predicting no shift gives 0.166, though the three came out in the measured order. From the stack with no layer, which wasn't the check's zero, they were 0.05 V off. The measured values were interpolated or scaled from other doses, and the other elements and quantities are unchecked at this one. No measured shift was compared for Ba. Measured with La alone, in other stacks: −55 mV for each 10¹⁴/cm² (Suarez-Segovia et al., IEEE Electron Device Letters), and −0.35 V from a cap of unknown dose (Sato et al., VLSI Symposium 2008).", "limits": "There is no silicon channel, gate metal or fixed charge, and the layer was put at the interface by hand. The potentials have no explicit long-range electrostatics. PET-MAD's energies favour large dipoles more than r²SCAN's do, so it probably exaggerates differences between layers. The slab's free faces can set its gap. The melt's height is fixed by an assumed volume for each oxide, which the added thickness mostly repeats.", "note": "This is one small glass. Its step scatters from glass to glass by 0.6 to 1.2 V, depending on the layer, so only the mean of many is a prediction. A state's shares are as the DFT code divides it among the atoms, and another division would give other shares.", "zero_of_the_shifts": "The blank only adds HfO₂ to HfO₂, which should shift nothing, yet its vacuum step lies 0.21 ± 0.05 V from that of the stack with no layer, for an unknown cause. So the zero of these shifts is unsure by about that much, and those from the blank were mostly more negative than the measured ones.", "threshold_shift_of_all_cells_V": {"mean": -0.642, "standard_error": 0.069, "cells": 128, "mean_from_the_stack_with_no_layer": -0.429}, "r2SCAN": {"vacuum_step_hafnia_less_silica_eV": 0.616, "slab_gap_eV": 3.688, "highest_filled_state_shares": {"O": 0.96, "Si": 0.0, "Hf": 0.04, "Ba": 0.0, "La": 0.0}, "lowest_empty_state_shares": {"O": 0.68, "Si": 0.2, "Hf": 0.08, "Ba": 0.03, "La": 0.01}, "threshold_shift_V": -2.228, "largest_force_left_eV_per_angstrom": 0.95, "dopants": {"Ba": {"effective_coordination_number": 4.37, "oxygen_bond_angstrom": 2.683, "share_of_its_oxygens_on_Si": 0.67, "share_of_its_oxygens_on_Hf": 0.5}, "La": {"effective_coordination_number": 4.42, "oxygen_bond_angstrom": 2.378, "share_of_its_oxygens_on_Si": 0.3, "share_of_its_oxygens_on_Hf": 0.7}}, "Si_O_Si_bridges": 45, "oxygens_on_one_Si": 7, "O_O_bonds": 0}, "structure_from_the_learned_potentials": {"cell_angstrom": [10.5, 10.5, 28.0], "elements": "O O O O O O Si O O O O Si O Si O O O O O O Si Si O O O Si O O Si Si O O Si O O O Si Si O O O Si O Si O Si O O O O O Si Si Si O O Si Si O Si O Si O Si O O O Si O O O Si O Hf Hf O O Hf O Hf Hf O O Hf O O Hf O O O O O Hf Hf Hf O O O O O O Hf O Hf O O O Hf O Hf O Hf Hf Hf O O Hf O O O O O O Hf O O O O O O O O Hf O O O Hf Hf O O Hf Hf O O O O O Ba O O Ba La La", "tags": "011100101001001010101011100101000010110010110100011001110010010011011101122211221122222221111111222122221222111221111121211112221121122121222111111111111", "positions_angstrom": [[5.513, 0.102, 5.515], [9.7, 0.929, 9.961], [1.208, 7.754, 10.846], [6.27, 7.143, 10.516], [1.048, 9.253, 6.278], [4.401, 6.578, 8.403], [4.282, 3.655, 9.604], [0.268, 1.223, 5.473], [6.148, 1.677, 12.288], [9.171, 1.807, 7.46], [7.974, 6.078, 5.345], [4.617, 2.199, 12.088], [6.774, 4.021, 6.324], [9.333, 6.546, 8.087], [9.113, 2.728, 11.899], [2.059, 8.61, 8.592], [8.345, 0.229, 11.982], [5.366, 3.629, 8.405], [9.466, 6.531, 9.715], [2.837, 3.448, 8.965], [5.138, 7.654, 9.432], [8.251, 4.642, 6.124], [4.333, 4.935, 10.596], [7.321, 5.219, 12.104], [4.573, 3.642, 12.859], [6.03, 10.327, 8.529], [4.247, 4.987, 6.361], [6.47, 0.222, 10.032], [10.263, 1.562, 8.612], [2.37, 8.686, 10.156], [8.074, 7.434, 7.532], [4.642, 2.486, 6.106], [9.298, 1.867, 5.84], [9.106, 3.44, 5.402], [0.527, 0.832, 12.296], [2.879, 0.58, 6.014], [6.747, 0.264, 11.657], [1.242, 4.559, 12.546], [4.71, 0.629, 7.988], [7.489, 8.835, 5.419], [3.29, 1.36, 12.357], [4.408, 0.924, 6.398], [2.617, 5.432, 12.609], [2.071, 0.267, 12.222], [7.22, 0.104, 7.475], [4.143, 5.1, 12.231], [5.75, 8.758, 8.292], [9.016, 5.047, 7.513], [2.831, 7.26, 6.458], [1.508, 3.485, 11.32], [2.194, 10.174, 10.705], [1.318, 0.357, 6.394], [1.547, 7.996, 7.184], [1.462, 3.827, 9.731], [0.102, 5.637, 11.971], [1.281, 5.432, 9.612], [7.268, 7.373, 6.099], [4.265, 6.544, 6.781], [5.974, 9.652, 12.469], [5.257, 3.793, 6.793], [1.049, 0.831, 7.931], [6.558, 6.652, 12.155], [5.643, 7.14, 6.139], [7.098, 10.354, 5.863], [4.684, 2.398, 10.479], [3.913, 8.226, 10.344], [0.276, 7.023, 7.467], [9.598, 1.233, 11.611], [5.038, 6.319, 12.723], [0.213, 3.091, 9.036], [8.124, 0.929, 5.201], [0.394, 6.406, 10.566], [5.563, 8.153, 15.537], [0.343, 1.762, 22.368], [0.344, 7.017, 22.366], [5.596, 2.915, 22.789], [2.232, 1.441, 14.826], [8.791, 0.72, 15.925], [9.097, 8.166, 22.791], [9.094, 9.602, 21.262], [0.184, 0.725, 18.646], [1.853, 9.72, 19.01], [2.088, 8.164, 22.792], [7.343, 7.018, 22.371], [7.343, 0.512, 20.781], [3.843, 0.512, 20.779], [2.094, 4.351, 21.269], [5.594, 8.166, 22.799], [9.094, 5.724, 22.74], [1.873, 1.783, 18.816], [0.306, 0.72, 16.63], [0.948, 4.084, 16.889], [6.6, 9.278, 14.363], [2.177, 8.217, 17.656], [7.319, 0.299, 18.744], [2.088, 4.591, 19.218], [7.347, 3.239, 20.975], [3.844, 5.764, 20.784], [0.347, 5.755, 20.786], [7.286, 7.598, 13.241], [0.345, 3.229, 20.977], [3.843, 7.015, 22.37], [5.591, 0.474, 22.736], [2.092, 9.6, 21.261], [6.127, 3.635, 16.47], [0.343, 8.479, 20.968], [2.096, 5.722, 22.741], [5.595, 4.355, 21.265], [9.585, 2.26, 14.888], [3.567, 0.798, 18.605], [6.927, 10.338, 16.792], [5.593, 9.603, 21.267], [9.097, 4.353, 21.268], [7.366, 4.838, 17.748], [5.795, 4.393, 19.068], [1.769, 8.686, 15.833], [3.018, 10.213, 15.126], [5.765, 9.409, 19.105], [2.092, 2.911, 22.797], [7.205, 1.645, 15.003], [3.844, 3.238, 20.98], [9.15, 9.841, 19.133], [3.743, 2.092, 16.968], [5.645, 1.624, 16.363], [4.952, 0.248, 14.904], [9.092, 0.472, 22.735], [3.844, 8.486, 20.982], [0.343, 0.505, 20.783], [3.796, 7.037, 17.731], [8.569, 9.483, 14.941], [7.342, 5.765, 20.787], [0.599, 6.959, 17.71], [5.473, 8.136, 17.501], [9.094, 2.914, 22.794], [5.592, 5.724, 22.739], [8.747, 1.552, 17.907], [7.344, 1.768, 22.364], [0.378, 5.15, 18.476], [7.343, 8.486, 20.98], [2.092, 0.47, 22.733], [3.842, 1.764, 22.365], [0.892, 2.654, 15.522], [3.74, 9.784, 17.216], [5.628, 1.465, 18.458], [9.029, 4.528, 18.954], [6.791, 6.708, 17.7], [0.851, 4.03, 13.975], [7.89, 3.927, 10.102], [8.468, 5.044, 15.991], [2.386, 9.635, 13.308], [9.862, 7.226, 15.202], [3.942, 4.391, 17.953], [7.847, 3.727, 14.214]]}, "structure_after_r2SCAN": {"cell_angstrom": [10.5, 10.5, 28.0], "elements": "O O O O O O Si O O O O Si O Si O O O O O O Si Si O O O Si O O Si Si O O Si O O O Si Si O O O Si O Si O Si O O O O O Si Si Si O O Si Si O Si O Si O Si O O O Si O O O Si O Hf Hf O O Hf O Hf Hf O O Hf O O Hf O O O O O Hf Hf Hf O O O O O O Hf O Hf O O O Hf O Hf O Hf Hf Hf O O Hf O O O O O O Hf O O O O O O O O Hf O O O Hf Hf O O Hf Hf O O O O O Ba O O Ba La La", "tags": "011100101001001010101011100101000010110010110100011001110010010011011101122211221122222221111111222122221222111221111121211112221121122121222111111111111", "positions_angstrom": [[5.513, 0.102, 5.515], [9.665, 0.894, 9.917], [1.211, 7.706, 10.826], [6.217, 7.004, 10.423], [1.048, 9.253, 6.278], [4.401, 6.578, 8.403], [4.279, 3.619, 9.605], [0.268, 1.223, 5.473], [6.106, 1.491, 12.265], [9.171, 1.807, 7.46], [7.974, 6.078, 5.345], [4.601, 2.052, 12.008], [6.774, 4.021, 6.324], [9.333, 6.546, 8.087], [8.973, 2.553, 11.874], [2.059, 8.61, 8.592], [8.332, 0.036, 11.92], [5.366, 3.629, 8.405], [9.463, 6.519, 9.711], [2.837, 3.448, 8.965], [5.104, 7.66, 9.425], [8.251, 4.642, 6.124], [4.204, 4.857, 10.626], [7.15, 4.92, 11.892], [4.563, 3.477, 12.835], [6.03, 10.327, 8.529], [4.247, 4.987, 6.361], [6.484, 0.202, 10.015], [10.263, 1.562, 8.612], [2.337, 8.724, 10.183], [8.074, 7.434, 7.532], [4.642, 2.486, 6.106], [9.298, 1.867, 5.84], [9.106, 3.44, 5.402], [0.437, 0.726, 12.294], [2.879, 0.58, 6.014], [6.736, 0.078, 11.641], [1.178, 4.417, 12.526], [4.71, 0.629, 7.988], [7.489, 8.835, 5.419], [3.323, 1.181, 12.233], [4.408, 0.924, 6.398], [2.576, 5.214, 12.752], [2.009, 0.17, 12.373], [7.22, 0.104, 7.475], [4.087, 4.953, 12.263], [5.75, 8.758, 8.292], [9.016, 5.047, 7.513], [2.831, 7.26, 6.458], [1.482, 3.404, 11.272], [2.073, 10.187, 10.728], [1.318, 0.357, 6.394], [1.547, 7.996, 7.184], [1.458, 3.806, 9.707], [0.107, 5.57, 11.954], [1.259, 5.399, 9.594], [7.268, 7.373, 6.099], [4.265, 6.544, 6.781], [5.977, 9.395, 12.333], [5.257, 3.793, 6.793], [1.049, 0.831, 7.931], [6.5, 6.393, 11.995], [5.643, 7.14, 6.139], [7.098, 10.354, 5.863], [4.736, 2.346, 10.423], [3.9, 8.272, 10.326], [0.276, 7.023, 7.467], [9.539, 1.086, 11.58], [5.004, 6.177, 12.676], [0.202, 3.087, 9.007], [8.124, 0.929, 5.201], [0.39, 6.376, 10.558], [5.598, 7.384, 15.257], [0.025, 0.644, 21.996], [0.026, 5.899, 21.995], [5.278, 1.797, 22.418], [1.947, 0.918, 14.124], [8.633, 0.097, 15.663], [8.78, 7.048, 22.419], [8.777, 8.484, 20.891], [-0.024, -0.224, 18.332], [1.513, 8.72, 18.623], [1.771, 7.046, 22.421], [7.025, 5.9, 22.0], [7.025, -0.606, 20.41], [3.525, -0.606, 20.408], [1.776, 3.233, 20.898], [5.276, 7.048, 22.427], [8.776, 4.606, 22.368], [1.64, 0.788, 18.623], [0.22, 0.115, 16.247], [0.706, 3.221, 16.629], [6.47, 8.818, 14.25], [1.811, 7.311, 17.184], [7.069, -0.716, 18.388], [1.735, 3.588, 18.873], [7.029, 2.121, 20.603], [3.526, 4.646, 20.413], [0.029, 4.637, 20.415], [7.324, 7.286, 13.027], [0.027, 2.111, 20.606], [3.525, 5.896, 21.999], [5.273, -0.644, 22.365], [1.775, 8.481, 20.89], [5.834, 2.776, 16.143], [0.026, 7.361, 20.596], [1.779, 4.604, 22.369], [5.277, 3.237, 20.894], [9.261, 1.748, 14.664], [3.316, -0.196, 18.32], [6.702, 9.569, 16.418], [5.275, 8.485, 20.896], [8.78, 3.235, 20.897], [7.018, 3.939, 17.531], [5.45, 3.288, 18.738], [1.376, 8.036, 15.465], [2.628, 9.693, 15.028], [5.502, 8.408, 18.714], [1.774, 1.793, 22.426], [6.93, 0.753, 14.689], [3.526, 2.119, 20.609], [8.852, 8.823, 18.738], [3.326, 0.987, 16.552], [5.352, 0.787, 16.088], [4.605, -0.564, 14.715], [8.775, -0.646, 22.363], [3.527, 7.368, 20.61], [0.025, -0.613, 20.412], [3.392, 6.075, 17.173], [8.508, 8.878, 14.744], [7.025, 4.647, 20.415], [0.266, 6.058, 17.338], [5.084, 7.211, 17.105], [8.776, 1.796, 22.423], [5.274, 4.606, 22.368], [8.556, 0.613, 17.68], [7.026, 0.65, 21.992], [0.039, 4.283, 18.186], [7.025, 7.368, 20.609], [1.774, -0.648, 22.362], [3.525, 0.646, 21.994], [0.631, 2.06, 15.085], [3.447, 8.793, 16.929], [5.302, 0.488, 18.128], [8.735, 3.537, 18.612], [6.24, 5.707, 17.514], [0.637, 3.753, 13.84], [7.895, 3.688, 9.97], [8.085, 4.327, 15.792], [2.347, 9.232, 13.087], [9.483, 6.527, 14.766], [3.59, 3.646, 17.663], [7.409, 3.087, 14.018]]}, "run_times": ["melt and quench of 2 cells with the learned potential PET-MAD, 64 runs (153 atoms): 1,863 to 4,908 s each on 4 vCPUs (AMD EPYC, Intel Xeon).", "r²SCAN relaxation, 128 runs (153 atoms): 119 to 816 s each on 16 vCPUs (AMD EPYC, Intel Xeon).", "HSE06 single point, 4 runs (153 atoms): 329 to 444 s each on 16 vCPUs (AMD EPYC)."]}